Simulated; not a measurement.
{"formula": "Ca3Zn4Si4", "space_group": "Immm", "property": "optical response and colour of a metal", "method": {"name": "r²SCAN", "program": "dft", "known_error": "In our tests on 21 metals, its reflectance near 633 nm missed the measured one by 4 percentage points in the median, but by 19 to 28 in copper, TiN and AuAl₂, and in an earlier test by 38 in VN."}, "notes": ["The spectrum is that of independent particles, without local fields or spin–orbit coupling. The free electrons' damping isn't calculated, but taken as 0.1 eV. The transitions between bands are smeared by 0.1 eV, and their lifetimes, which would smooth peaks and dips, are left out.", "A reflectance is a flat surface's at normal incidence, and the colour is that of its mirror reflection in daylight. They and ε are means over polarisations. The film is free-standing and has that mean ε, and the sunlight is AM1.5G. The sphere is far smaller than the wavelength, and a value for a range is a mean over photon energy.", "The lowest plasmon is taken as the first energy at which ε₁ rises through zero with an ε₂ under 2, or under 5 if that zero is sharp. The strongest peak of energy loss can lie far higher. Over 8 eV ε₁ often grazes zero, so the plasmon can be many eV wide, and another zero could have counted. Its energy hasn't been tested against measurement."], "values": {"unscreened_plasma_energy_of_free_electrons_eV": 3.52, "least_unscreened_plasma_energy_over_polarisations_eV": 1.54, "polarisation_of_plasmon_and_onset": "along a", "lowest_plasmon_eV": 13.98, "interband_onset_eV": null, "reflectance_percent": {"450 nm": 50, "550 nm": 44, "633 nm": 42, "650 nm": 41}, "permittivity_at_633_nm": {"ε1": 10, "ε2": 14}, "interband_ε2": {"0.5 eV": 16, "0.75 eV": 14, "1 eV": 13, "1.25 eV": 12, "1.5 eV": 7.3, "2 eV": 14, "3 eV": 19, "5 eV": 7.7}, "colour_CIELAB": {"L*": 72, "a*": -1, "b*": -6, "C*": 6}, "sunlight_absorbed_by_an_opaque_piece_percent": 54, "daylight_through_a_10_nm_film_percent": 28, "width_of_hyperbolic_range_eV": 0.33, "absorption_of_a_small_sphere_in_water_um2_per_um3": {"400 to 700 nm": 9.7, "700 to 1350 nm": 8.2}, "mean_interband_ε2_from_800_to_2500_nm": 12}, "structure": {"cell": {"a": 4.149, "b": 4.206, "c": 24.574}, "sites": [["Ca", "2a", 0, 0, 0], ["Ca", "4j", 0.5, 0, 0.1468], ["Zn", "4i", 0, 0, 0.2504], ["Zn", "4j", 0.5, 0, 0.4055], ["Si", "4i", 0, 0, 0.4523], ["Si", "4j", 0.5, 0, 0.3084]], "relaxed_in": "r²SCAN", "starting_structure": "a calculated one from the Open Quantum Materials Database"}, "ground_state": {"method": "r²SCAN", "program": "dft", "energy_above_hull_meV_per_atom": 3, "magnetic_order": "none"}, "notes_on_the_results": {"notes": ["The free electrons' plasma energy is 3.52 eV (4.2 along a, 4.1 along b and 1.5 along c). The plasmon is given for light polarised along a, where the crystal conducts best. That polarisation's ε₁ first rises through zero at 1.27 eV, but with an ε₂ of 6.6 that is too damped to count as a plasmon. The lowest zero that is sharp, or has little loss, is the plasmon at 13.98 eV.", "Up to 8 eV, the mean ε₂ of the transitions between bands has a local peak of 21 at 2.6 eV. For light polarised along a, the ε₂ of the transitions between bands is already over 1 at 0.3 eV, the lowest energy that is looked at, so no onset is given. A clear window, in which it stays under 1 just above the plasmon, is looked for only where the plasmon lies under 5 eV.", "At 633 nm, by axis, ε is 12 + 11i along a, 10 + 6.1i along b and 7.7 + 26i along c. Depending on the polarisation, it reflects 39% along a, 32% along b and 54% along c, a contrast of 22 points.", "Between 0.5 and 5 eV, a small sphere of it in water absorbs with its most prominent peak at 1.15 eV, where its cross-section for each volume is 13 μm² per μm³ and ε is −1.6 + 5.3i for the polarisation that absorbs most. By 5 eV that cross-section has risen further, to 66. The sphere's plasmon needs ε₁ near −3.5 and a small ε₂.", "From 0.37 eV to 0.70 eV the crystal is hyperbolic: ε₁ is negative for one polarisation and positive for another, and in both larger in size than ε₂. The loss matters least at 0.55 eV, where ε is −48 + 29i along a, −43 + 17i along b and 28 + 22i along c. Its lower end is set by the positive ε₁, and just beyond it ε is 23 + 23i along c. Its upper end is set by the positive ε₁, and just beyond it ε is 25 + 26i along c."]}, "run_times": {"this_property": ["r²SCAN single point with independent-particle optics (11 atoms, 288 k-points, 78 empty bands, k·p interpolation between the k-points): 13 min on 4 vCPUs (AMD EPYC)."]}}